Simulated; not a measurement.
{"formula": "V2Ni5Ir", "space_group": "Pbam", "property": "altermagnetism and spin splitting", "method": {"name": "r²SCAN", "program": "dft", "known_error": "Its classing of a given order agreed with a second analysis for all 137 antiferromagnets in our tests, so it is as sure as the calculated order and structure."}, "notes": ["The values leave out spin–orbit coupling.", "The remaining notes are on the crystal's structure and ground state.", "r²SCAN can give a metal moments that are too large, or that the real one lacks, and can choose the wrong order."], "caution": "The crystal's structure or ground state is in some doubt; see the notes after the results.", "values": {"is_altermagnet": false, "largest_spin_moment_within_a_sphere_μB": 0.75, "best_other_order_less_best_altermagnet_meV_per_magnetic_atom": -21}, "structure": {"cell": {"a": 5.099, "b": 10.178, "c": 3.539}, "sites": [["V", "4g", 0.248, 0.3726, 0], ["Ni", "2b", 0, 0, 0.5], ["Ni", "4g", 0.236, 0.1294, 0], ["Ni", "4h", 0.0134, 0.7512, 0.5], ["Ir", "2d", 0, 0.5, 0.5]], "relaxed_in": "r²SCAN", "starting_structure": "a calculated one from the Alexandria database"}, "ground_state": {"method": "r²SCAN", "program": "dft", "energy_above_hull_meV_per_atom": 30, "magnetic_order": "antiferromagnetic", "kind_of_order_is_decided_in_this_method": false}, "notes_on_the_results": {"notes": ["In the calculated order, spins are opposed in all of the V–V pairs at 3.54 Å and in all at 3.57 Å. The real crystal's pattern can be another.", "It isn't an altermagnet, since a translation takes one spin's atoms to the other's, which makes the two spins' bands the same at every k-point. Of the orders that were searched, the best altermagnet lies 21 meV per V higher. That compares the best order of each sort on the structure and k-points of the search's rougher runs, and so leaves out what each gains by relaxing.", "The remaining notes are on the crystal's structure and ground state.", "The magnetic order is undecided, since the lowest states are too close to rank with confidence."]}}